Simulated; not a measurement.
{"series": "Core levels after adsorption of aromatic rings on bare anatase TiO₂(101)", "what_changes": "the ring", "about": "These values are gathered from the members' own records, and the series may have further members that aren't given here. A pair of members is compared in the methods that have both. The methods disagree on it if two put it in opposite orders, each by more than any stated margin, and it's otherwise too close to tell if one is within that margin. Signs are counted likewise. A percentage is null where the mean size is within the margin. Agreement between methods doesn't show that they're right.", "quantities": [{"quantity": "N 1s binding energy from the clean face's vacuum level, in eV", "methods_and_checks": ["Plane-wave PAW DFT in VASP 6.6.1, as the difference of total energies with and without a core hole, corrected on a surface for the hole's periodic images. Each functional takes the same structure, which r²SCAN+rVV10 in our DFT code relaxed, mostly from a learned potential's proposal. Each element's binding energies are tied to one measured line, so the functionals' agreement on their size shows little, and it's their changes between members that test them. The runs have a frozen core, and on our test molecules r²SCAN's 2p shifts of Al, Si, P and S were on average 6 to 7% larger than all-electron PySCF's, by up to 0.6 eV, and some metals' were off by as large a share or more. A small shift whose initial- and final-state parts nearly cancel can be off by a larger one. A member with unlike atoms of an element gives the sort that its note names. Unless the quantity names an element, that atom can be of another element from one member to the next, as the one that binds comes first. Outside metals each face has its own zero, its vacuum level, so a change of binding energy between faces includes that of their potentials, and spectra wouldn't show it as it stands. Members can differ in their site and coverage, and their own records have the known errors."], "members": [{"member": "pyridine", "note": "1s of N in pyridine, bonded to 2 C, and to Ti of the surface", "r²SCAN": 405.13, "HSE06": 405.25, "PBEsol": 405.18}, {"member": "pyrrole", "note": "1s of N in pyrrole, bonded to H and 2 C", "r²SCAN": 405.43, "HSE06": 405.48, "PBEsol": 405.43}, {"member": "benzotriazole", "note": "1s of N in benzotriazole, bonded to 2 N, and to Ti of the surface; its sort is unchecked against measurements", "r²SCAN": 406.19, "HSE06": 406.39, "PBEsol": 406.21}], "agreement": {"margin": 0.1, "all methods": {"on_each_member's_sign": {"agree": 3, "disagree": 0}, "on_each_pair's_order": {"agree": 3, "disagree": 0}}, "HSE06 against r²SCAN": {"on_each_member's_sign": {"agree": 3, "disagree": 0}, "on_each_pair's_order": {"agree": 3, "disagree": 0}, "mean_difference": 0.123, "mean_absolute_difference_as_percent_of_the_mean_size": 0.0, "mean_absolute_difference_in_changes_between_members_as_percent_of_their_mean_size": 14.2}, "PBEsol against r²SCAN": {"on_each_member's_sign": {"agree": 3, "disagree": 0}, "on_each_pair's_order": {"agree": 3, "disagree": 0}, "mean_difference": 0.0233, "mean_absolute_difference_as_percent_of_the_mean_size": 0.0, "mean_absolute_difference_in_changes_between_members_as_percent_of_their_mean_size": 4.7}}}, {"quantity": "shift of the named atom's line from the free molecule's, in eV", "methods_and_checks": ["Plane-wave PAW DFT in VASP 6.6.1, as the difference of total energies with and without a core hole, corrected on a surface for the hole's periodic images. Each functional takes the same structure, which r²SCAN+rVV10 in our DFT code relaxed, mostly from a learned potential's proposal. Each element's binding energies are tied to one measured line, so the functionals' agreement on their size shows little, and it's their changes between members that test them. The runs have a frozen core, and on our test molecules r²SCAN's 2p shifts of Al, Si, P and S were on average 6 to 7% larger than all-electron PySCF's, by up to 0.6 eV, and some metals' were off by as large a share or more. A small shift whose initial- and final-state parts nearly cancel can be off by a larger one. A member with unlike atoms of an element gives the sort that its note names. Unless the quantity names an element, that atom can be of another element from one member to the next, as the one that binds comes first. Outside metals each face has its own zero, its vacuum level, so a change of binding energy between faces includes that of their potentials, and spectra wouldn't show it as it stands. Members can differ in their site and coverage, and their own records have the known errors."], "members": [{"member": "pyridine", "note": "1s of N in pyridine, bonded to 2 C, and to Ti of the surface; counted from free pyridine's N bonded to 2 C", "r²SCAN": 0.55, "HSE06": 0.63, "PBEsol": 0.5}, {"member": "pyrrole", "note": "1s of C in pyrrole, bonded to H and 2 C, and to Ti of the surface; counted from free pyrrole's C bonded to H and 2 C", "r²SCAN": -0.35, "HSE06": -0.31, "PBEsol": -0.41}, {"member": "thiophene", "note": "2p3/2 of S in thiophene, bonded to 2 C, and to Ti of the surface; counted from free thiophene's S bonded to 2 C; its sort is unchecked against measurements", "r²SCAN": -0.36, "HSE06": -0.31, "PBEsol": -0.44}, {"member": "benzotriazole", "note": "1s of N in benzotriazole, bonded to 2 N, and to Ti of the surface; counted from free benzotriazole's N bonded to 2 N; its sort is unchecked against measurements", "r²SCAN": 0.04, "HSE06": 0.09, "PBEsol": -0.01}], "agreement": {"margin": 0.1, "all methods": {"on_each_member's_sign": {"agree": 3, "disagree": 0, "too_close_to_tell": 1}, "on_each_pair's_order": {"agree": 5, "disagree": 0, "too_close_to_tell": 1}}, "HSE06 against r²SCAN": {"on_each_member's_sign": {"agree": 3, "disagree": 0, "too_close_to_tell": 1}, "on_each_pair's_order": {"agree": 5, "disagree": 0, "too_close_to_tell": 1}, "mean_difference": 0.055, "mean_absolute_difference_as_percent_of_the_mean_size": 16.9, "mean_absolute_difference_in_changes_between_members_as_percent_of_their_mean_size": 3.8}, "PBEsol against r²SCAN": {"on_each_member's_sign": {"agree": 3, "disagree": 0, "too_close_to_tell": 1}, "on_each_pair's_order": {"agree": 5, "disagree": 0, "too_close_to_tell": 1}, "mean_difference": -0.06, "mean_absolute_difference_as_percent_of_the_mean_size": 18.5, "mean_absolute_difference_in_changes_between_members_as_percent_of_their_mean_size": 3.2}}}, {"quantity": "C 1s binding energy from the clean face's vacuum level, in eV", "methods_and_checks": ["Plane-wave PAW DFT in VASP 6.6.1, as the difference of total energies with and without a core hole, corrected on a surface for the hole's periodic images. Each functional takes the same structure, which r²SCAN+rVV10 in our DFT code relaxed, mostly from a learned potential's proposal. Each element's binding energies are tied to one measured line, so the functionals' agreement on their size shows little, and it's their changes between members that test them. The runs have a frozen core, and on our test molecules r²SCAN's 2p shifts of Al, Si, P and S were on average 6 to 7% larger than all-electron PySCF's, by up to 0.6 eV, and some metals' were off by as large a share or more. A small shift whose initial- and final-state parts nearly cancel can be off by a larger one. A member with unlike atoms of an element gives the sort that its note names. Unless the quantity names an element, that atom can be of another element from one member to the next, as the one that binds comes first. Outside metals each face has its own zero, its vacuum level, so a change of binding energy between faces includes that of their potentials, and spectra wouldn't show it as it stands. Members can differ in their site and coverage, and their own records have the known errors."], "members": [{"member": "pyridine", "note": "1s of C in pyridine, bonded to H, N and C", "r²SCAN": 291.35, "HSE06": 291.48, "PBEsol": 291.33}, {"member": "pyrrole", "note": "1s of C in pyrrole, bonded to H and 2 C, and to Ti of the surface", "r²SCAN": 289.53, "HSE06": 289.62, "PBEsol": 289.57}, {"member": "thiophene", "note": "1s of C in thiophene, bonded to H, C and S; its sort is unchecked against measurements", "r²SCAN": 290.23, "HSE06": 290.33, "PBEsol": 290.26}, {"member": "benzotriazole", "note": "1s of C in benzotriazole, bonded to N and 2 C; the mean of 1 at 291.02 and 1 at 291.49 in r²SCAN; its sort is unchecked against measurements", "r²SCAN": 291.26, "HSE06": 291.39, "PBEsol": 291.28}], "agreement": {"margin": 0.1, "all methods": {"on_each_member's_sign": {"agree": 4, "disagree": 0}, "on_each_pair's_order": {"agree": 5, "disagree": 0, "too_close_to_tell": 1}}, "HSE06 against r²SCAN": {"on_each_member's_sign": {"agree": 4, "disagree": 0}, "on_each_pair's_order": {"agree": 5, "disagree": 0, "too_close_to_tell": 1}, "mean_difference": 0.112, "mean_absolute_difference_as_percent_of_the_mean_size": 0.0, "mean_absolute_difference_in_changes_between_members_as_percent_of_their_mean_size": 2.3}, "PBEsol against r²SCAN": {"on_each_member's_sign": {"agree": 4, "disagree": 0}, "on_each_pair's_order": {"agree": 5, "disagree": 0, "too_close_to_tell": 1}, "mean_difference": 0.0175, "mean_absolute_difference_as_percent_of_the_mean_size": 0.0, "mean_absolute_difference_in_changes_between_members_as_percent_of_their_mean_size": 2.9}}}, {"quantity": "shift from the substrate's own line, of a surface atom that the species has changed, in eV", "methods_and_checks": ["Plane-wave PAW DFT in VASP 6.6.1, as the difference of total energies with and without a core hole, corrected on a surface for the hole's periodic images. Each functional takes the same structure, which r²SCAN+rVV10 in our DFT code relaxed, mostly from a learned potential's proposal. Each element's binding energies are tied to one measured line, so the functionals' agreement on their size shows little, and it's their changes between members that test them. The runs have a frozen core, and on our test molecules r²SCAN's 2p shifts of Al, Si, P and S were on average 6 to 7% larger than all-electron PySCF's, by up to 0.6 eV, and some metals' were off by as large a share or more. A small shift whose initial- and final-state parts nearly cancel can be off by a larger one. A member with unlike atoms of an element gives the sort that its note names. Unless the quantity names an element, that atom can be of another element from one member to the next, as the one that binds comes first. Outside metals each face has its own zero, its vacuum level, so a change of binding energy between faces includes that of their potentials, and spectra wouldn't show it as it stands. Members can differ in their site and coverage, and their own records have the known errors."], "members": [{"member": "pyridine", "note": "2p3/2 of surface Ti bonded to 5 O, and to N of the species", "r²SCAN": -0.01, "HSE06": -0.04, "PBEsol": -0.01}, {"member": "pyrrole", "note": "2p3/2 of surface Ti bonded to 5 O, and to C of the species; its own record has a doubt. Its energy was slow to settle, probably as electrons drifted into a level that the hole pulls down, so every functional's value may include some or all of that transfer.", "HSE06": -0.19, "PBEsol": -0.09}, {"member": "thiophene", "note": "2p3/2 of surface Ti bonded to 5 O, and to S of the species; its own record has a doubt; its sort is unchecked against measurements. Its energy was slow to settle, probably as electrons drifted into a level that the hole pulls down, so every functional's value may include some or all of that transfer.", "HSE06": -0.18, "PBEsol": -0.1}, {"member": "benzotriazole", "note": "2p3/2 of surface Ti bonded to 5 O, and to N of the species; its own record has a doubt; its sort is unchecked against measurements. Its energy was slow to settle, probably as electrons drifted into a level that the hole pulls down, so every functional's value may include some or all of that transfer.", "PBEsol": 0.0}]}]}